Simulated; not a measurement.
{"formula": "CrAl2", "space_group": "Cmcm", "property": "Bader charges", "method": {"name": "r²SCAN, with Bader's analysis of the density", "program": "our DFT code", "known_error": "In our tests on over 100 crystals, our DFT code's and VASP's mean charges of an element differed by 0.01 e in the median, and by about 0.3 e at most, in perchlorates, where our DFT code's match a calculation with all the electrons."}, "notes": ["Sites are numbered by element in the order of the structure's list, and are given only where an element's atoms differ by 0.05 e or more.", "A Bader charge is not an oxidation state: in a salt it's usually smaller, and in an alloy it also counts how the atoms share the space.", "Our own script averages the atoms' charges, and gives any maximum of the density on a bond between two like atoms of a non-metal or metalloid to those atoms.", "Electrons between the atoms, as in an electride, count as an atom's unless the density has a maximum there.", "The remaining notes are on the crystal's structure and ground state.", "r²SCAN puts the magnetic metals Cr, Fe and Co too low in energy beside many of their compounds, so one that has been made can seem unstable, most of all where that element is among its competing phases.", "r²SCAN can give a metal moments that are too large, or that the real one lacks, and can choose the wrong order."], "values": {"mean_charges_e": {"Cr": -0.65, "Al": 0.32}, "charges_of_unlike_sites_e": {"Al1": 0.41, "Al2": 0.24}, "mean_basin_volumes_Å3": {"Cr": 16.5, "Al": 12.9}}, "structure": {"cell": {"a": 3.135, "b": 13.035, "c": 4.146}, "sites": [["Cr", "4c", 0, 0.0937, 0.25], ["Al", "4c", 0, 0.4306, 0.25], ["Al", "4c", 0, 0.754, 0.25]], "relaxed_in": "r²SCAN", "starting_structure": "a calculated one from the Alexandria database"}, "ground_state": {"method": "r²SCAN", "program": "our DFT code", "energy_above_hull_meV_per_atom": 84, "magnetic_order": "antiferromagnetic"}, "notes_on_the_results": {"notes": ["The remaining notes are on the crystal's structure and ground state.", "Another structure of this formula, one from Alexandria in space group Pnma, lies 19 meV per atom below the crystal."]}, "run_times": {"this_property": ["Our DFT code, r²SCAN single point with Bader charges (12 atoms, 540 k-points, spin-polarised): 12 s on 16 vCPUs (AMD EPYC)."]}}